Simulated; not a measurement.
{"formula": "Na3Li3V2F12", "space_group": "R-3c", "property": "orbital make-up of the electronic states", "method": {"name": "r²SCAN+U (U = 1 eV on V), with Löwdin's projections of the states", "program": "our DFT code", "known_error": "In our tests on eleven compounds of Cr to Ni, VASP's U, which acts on other orbitals than our DFT code's, gave the d states 1 to 9 points more of the valence edge, in one made the lowest empty state another band's, and moved the d states' centre up by up to 0.4 eV and the anion's p down by up to 0.6 in the five where those were compared, while another choice of orbitals often changes a share by 10 to 60% of itself."}, "notes": ["Our DFT code projects the states on free atoms' orbitals, made orthogonal by Löwdin's method, and our own script averages over energy, so counts and shares are approximate.", "A shell's centre is the mean energy of the middle 80% of its filled states, over all its element's atoms, and its marks are the means around their 10% and 90% points. Its count includes its share of the bonds, so a formally empty shell has one too.", "What a shell has below the lowest energy that is counted, as in the 2s bands of N, O and F, is left out, so its count can be short.", "Energies are from the valence-band top, and states are counted down to −12 eV. A shell may have gaps between its marks, so its centre is a mean and needn't be a level. Weight in a distant band can pull a mark far out, and the centre too.", "The U lowers the filled states of the shell that it acts on and raises the empty ones, so these figures depend on its size.", "The shares of the highest filled and the lowest empty state are means over any states that are degenerate with them. Those within 0.3 eV can differ, since a flatter band nearby can outweigh that state.", "The rest of the states lies in shells that aren't named, such as most elements' outer s, or in no orbital, as between the atoms. Most metals' empty p shells aren't projected on, so their neighbours' counts and shares take in part of that weight.", "The remaining notes are on the crystal's structure and ground state.", "In our tests on five chlorides and bromides, the gap in r²SCAN with a U was up to 1.5 eV too narrow. We have tested no fluoride, whose gap may be several eV too narrow.", "r²SCAN+U can choose the wrong magnetic order, or give one to a crystal that really has none.", "With a U, an order of the d orbitals can distort a crystal far more than it really does."], "caution": "The crystal's structure or ground state is in some doubt; see the notes after the results.", "structure": {"cell": {"a": 17.412, "c": 10.673}, "sites": [["Na", "18e", 0.1249, 0, 0.25], ["Na", "18e", 0.6238, 0, 0.25], ["Li", "36f", 0.0418, 0.2083, 0.5835], ["V", "6b", 0, 0, 0], ["V", "18d", 0.5, 0, 0], ["F", "36f", 0.0049, 0.0908, 0.6113], ["F", "36f", 0.0421, 0.2811, 0.8773], ["F", "36f", 0.0624, 0.2411, 0.4178], ["F", "36f", 0.0712, 0.5251, 0.8485]], "relaxed_in": "r²SCAN+U (U = 1 eV on V)", "starting_structure": "a calculated one from the Materials Project"}, "values": {"filled_shells": {"V 3d": {"electrons_per_atom": 2.9, "centre_eV": -2.41, "lower_mark_eV": -5.9, "upper_mark_eV": 0.0}, "F 2p": {"electrons_per_atom": 5.7, "centre_eV": -4.71, "lower_mark_eV": -5.9, "upper_mark_eV": -3.8}}, "shares_within_0.3_eV_of_the_valence_band_top_percent": {"V 3d": 81, "F 2p": 18, "the rest": 2}, "shares_within_0.3_eV_of_the_conduction_band_bottom_percent": {"V 3d": 89, "F 2p": 10, "the rest": 1}, "shares_of_the_highest_filled_state_percent": {"V 3d": 79, "F 2p": 20, "the rest": 1}, "shares_of_the_lowest_empty_state_percent": {"V 3d": 89, "F 2p": 9, "the rest": 2}, "other_spins_edge_below_the_valence_band_top_eV": 3.53, "other_spins_edge_above_the_conduction_band_bottom_eV": 1.24, "top_and_bottom_have_opposite_spins": false}, "ground_state": {"method": "r²SCAN+U", "program": "our DFT code", "energy_above_hull_meV_per_atom": 0, "magnetic_order": "ferromagnetic", "kind_of_order_is_decided_in_this_method": false}, "notes_on_the_results": {"notes": ["The remaining notes are on the crystal's structure and ground state.", "The crystal's structure is within 0.1 Å of space group Ia-3d.", "The crystal's relaxation began in space group Ia-3d with 80 atoms in the primitive cell, and didn't keep that symmetry.", "The magnetic order is undecided, since the lowest states are too close to rank with confidence.", "The electrons with a U may settle in several states, and this is the lowest that a search found in this cell."]}, "run_times": {"this_property": ["Our DFT code, r²SCAN+U single point with density of states (80 atoms, 3×3×3 k-mesh, 7×7×7 k-mesh for the density of states, spin-polarised): 41 min on 16 vCPUs (Intel Xeon)."]}}